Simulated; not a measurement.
{"material": "amorphous Pr₀.₈Zr₀.₂O₁.₆ on 4H-SiC", "family": "amorphous insulators on GaN and silicon carbide", "design": {"channel": "4H-SiC", "host": "Pr", "guest": "Zr", "share": 0.2, "nitrogen": 0}, "what": "one periodic stack of partly crystallised Pr₀.₈Zr₀.₂O₁.₆ and 4H-SiC(0001), with two interfaces", "formula": "Pr28Zr7C120H24O68Si120", "method": "Quenched from the melt with the learned potential PET-MAD, and partly relaxed in r²SCAN (our DFT code) with the channel's inner planes held. The barriers use this stack's line-up, HSE06 edges for the channel, and dielectric-dependent PBE0 edges for the vibrating glass. The channel is two mirrored halves, whose backs are capped with hydrogen and face each other across a gap.", "check_against_measurements": {"summary": "Barriers for holes were compared with 18 photoemission values from three groups, mostly of simple oxides on GaN. A change of insulator within one group's values was 0.63 eV off, against 1.03 eV for predicting no change, but among the metal oxides alone it was hardly better than predicting no change. Barriers for electrons failed the same check (1.6 eV off, no better than no change), and oxynitrides, the interface's own dipole and the other properties are unchecked.", "properties": {"barrier for holes": {"bar": "missed, with an error in a change of 0.63 eV, where 0.5 was allowed and predicting no change gives 1.03", "least_change_taken_as_resolved": "0.65 eV"}}, "failed": {"barrier for electrons": "an error in a change of 1.63 eV, against a bar of 0.50 and 1.60 for predicting no change"}}, "known_limit": "Against 12 measured cases on GaN and SiC, ten of this method's conduction edges were within about 0.8 eV, as often high as low. MgO's was about 3 eV too low, and that of an oxide of Al and Ti 1.5 eV too high. So a change in the barrier for electrons between insulators was no better than predicting none. Where our DFT code holds a lanthanide's 4f shell in the core, it uses pslibrary's PAW files with an added f projector. That projector was set by agreement with VASP, so a repeat in VASP isn't wholly independent.", "caveats": ["The learned potential treated Pr as La. DFT has Pr with its 4f shell in the core, so the edges leave out any 4f levels.", "By our own rule, a cell is partly crystallised if its cations' strongest Bragg peak is over half a perfect crystal's. Glassy ones have 0.15 to 0.4 of it, and some lie between.", "The hybrid's gaps of these glasses can miss those of real films by about 2 eV either way. Silica's is 9.9 eV against a measured 8.9 (Afanas'ev and Stesmans, 2000), and MgO's barriers on GaN are 2.3 eV for holes and 0.1 for electrons, against a measured 1.2 and 2.8 (Supardan and colleagues, 2019)."], "caution": "Some of these results are doubtful; see the notes after them.", "quench_ps": 13.8, "partly_crystallised": true, "strongest_bragg_peak_of_the_cations": 0.605, "barriers_ev": {"electrons": 0.369, "holes": 1.666}, "r2scan_gap_at_one_k_point_ev": 1.196, "largest_force_left_ev_angstrom": 0.043, "structure_from_learned_potential": {"lattice_angstrom": [[9.228, 5.328, 0.0], [-9.228, 5.328, 0.0], [0.0, 0.0, 45.9]], "sites_fractional": [["Si", 0.0045, 0.5026, 0.5981], ["Si", 0.1676, 0.8379, 0.5982], ["Si", 0.9965, 0.0022, 0.5975], ["Si", 0.1744, 0.3389, 0.5969], ["Si", 0.3361, 0.6728, 0.596], ["Si", 0.3335, 0.168, 0.5981], ["Si", 0.5034, 0.5034, 0.5935], ["Si", 0.6655, 0.8336, 0.5971], ["Si", 0.5016, 0.0053, 0.5988], ["Si", 0.67, 0.3384, 0.5974], ["Si", 0.8353, 0.6711, 0.598], ["Si", 0.8412, 0.1749, 0.5983], ["C", 0.1675, 0.6704, 0.5837], ["C", 0.3352, 0.0029, 0.5838], ["C", 0.1677, 0.1685, 0.5839], ["C", 0.3367, 0.5056, 0.5822], ["C", 0.502, 0.8393, 0.5834], ["C", 0.5009, 0.3338, 0.5832], ["C", 0.6704, 0.6705, 0.5825], ["C", 0.8316, 0.0032, 0.5836], ["C", 0.6702, 0.1707, 0.5846], ["C", 0.837, 0.5037, 0.5841], ["C", 0.0011, 0.8369, 0.5838], ["C", 0.006, 0.3381, 0.5834], ["Si", 0.1663, 0.6673, 0.5425], ["Si", 0.3335, 0.0003, 0.5427], ["Si", 0.1666, 0.1665, 0.5426], ["Si", 0.3339, 0.5008, 0.5416], ["Si", 0.5004, 0.835, 0.5424], ["Si", 0.5, 0.3331, 0.5421], ["Si", 0.6674, 0.6672, 0.5418], ["Si", 0.8328, 0.0006, 0.5426], ["Si", 0.6672, 0.1669, 0.5429], ["Si", 0.8342, 0.5007, 0.5427], ["Si", 0.0002, 0.8339, 0.5427], ["Si", 0.0008, 0.334, 0.5424], ["C", 0.1667, 0.5, 0.5286], ["C", 0.3333, 0.8333, 0.5286], ["C", 0.1667, 1.0, 0.5286], ["C", 0.3333, 0.3333, 0.5286], ["C", 0.5, 0.6667, 0.5286], ["C", 0.5, 0.1667, 0.5286], ["C", 0.6667, 0.5, 0.5286], ["C", 0.8333, 0.8333, 0.5286], ["C", 0.6667, 1.0, 0.5286], ["C", 0.8333, 0.3333, 0.5286], ["C", 0.0, 0.6667, 0.5286], ["C", 0.0, 0.1667, 0.5286], ["Si", 0.1667, 0.5, 0.4873], ["Si", 0.3333, 0.8333, 0.4873], ["Si", 0.1667, 1.0, 0.4873], ["Si", 0.3333, 0.3333, 0.4873], ["Si", 0.5, 0.6667, 0.4873], ["Si", 0.5, 0.1667, 0.4873], ["Si", 0.6667, 0.5, 0.4873], ["Si", 0.8333, 0.8333, 0.4873], ["Si", 0.6667, 1.0, 0.4873], ["Si", 0.8333, 0.3333, 0.4873], ["Si", 0.0, 0.6667, 0.4873], ["Si", 0.0, 0.1667, 0.4873], ["C", 0.1667, 0.6667, 0.4736], ["C", 0.3333, 0.0, 0.4736], ["C", 0.1667, 0.1667, 0.4736], ["C", 0.3333, 0.5, 0.4736], ["C", 0.5, 0.8333, 0.4736], ["C", 0.5, 0.3333, 0.4736], ["C", 0.6667, 0.6667, 0.4736], ["C", 0.8333, 0.0, 0.4736], ["C", 0.6667, 0.1667, 0.4736], ["C", 0.8333, 0.5, 0.4736], ["C", 0.0, 0.8333, 0.4736], ["C", 0.0, 0.3333, 0.4736], ["Si", 0.1667, 0.6667, 0.4325], ["Si", 0.3333, 0.0, 0.4325], ["Si", 0.1667, 0.1667, 0.4325], ["Si", 0.3333, 0.5, 0.4325], ["Si", 0.5, 0.8333, 0.4325], ["Si", 0.5, 0.3333, 0.4325], ["Si", 0.6667, 0.6667, 0.4325], ["Si", 0.8333, 0.0, 0.4325], ["Si", 0.6667, 0.1667, 0.4325], ["Si", 0.8333, 0.5, 0.4325], ["Si", 0.0, 0.8333, 0.4325], ["Si", 0.0, 0.3333, 0.4325], ["C", 1.0, 0.5, 0.4189], ["C", 0.1667, 0.8333, 0.4189], ["C", 0.0, 0.0, 0.4189], ["C", 0.1667, 0.3333, 0.4189], ["C", 0.3333, 0.6667, 0.4189], ["C", 0.3333, 0.1667, 0.4189], ["C", 0.5, 0.5, 0.4189], ["C", 0.6667, 0.8333, 0.4189], ["C", 0.5, 1.0, 0.4189], ["C", 0.6667, 0.3333, 0.4189], ["C", 0.8333, 0.6667, 0.4189], ["C", 0.8333, 0.1667, 0.4189], ["Si", 1.0, 0.5, 0.3776], ["Si", 0.1667, 0.8333, 0.3776], ["Si", 0.0, 0.0, 0.3776], ["Si", 0.1667, 0.3333, 0.3776], ["Si", 0.3333, 0.6667, 0.3776], ["Si", 0.3333, 0.1667, 0.3776], ["Si", 0.5, 0.5, 0.3776], ["Si", 0.6667, 0.8333, 0.3776], ["Si", 0.5, 1.0, 0.3776], ["Si", 0.6667, 0.3333, 0.3776], ["Si", 0.8333, 0.6667, 0.3776], ["Si", 0.8333, 0.1667, 0.3776], ["C", 0.1667, 0.6667, 0.3639], ["C", 0.3333, 0.0, 0.3639], ["C", 0.1667, 0.1667, 0.3639], ["C", 0.3333, 0.5, 0.3639], ["C", 0.5, 0.8333, 0.3639], ["C", 0.5, 0.3333, 0.3639], ["C", 0.6667, 0.6667, 0.3639], ["C", 0.8333, 0.0, 0.3639], ["C", 0.6667, 0.1667, 0.3639], ["C", 0.8333, 0.5, 0.3639], ["C", 0.0, 0.8333, 0.3639], ["C", 0.0, 0.3333, 0.3639], ["H", 0.1667, 0.6667, 0.3406], ["H", 0.3333, 0.0, 0.3406], ["H", 0.1667, 0.1667, 0.3406], ["H", 0.3333, 0.5, 0.3406], ["H", 0.5, 0.8333, 0.3406], ["H", 0.5, 0.3333, 0.3406], ["H", 0.6667, 0.6667, 0.3406], ["H", 0.8333, 0.0, 0.3406], ["H", 0.6667, 0.1667, 0.3406], ["H", 0.8333, 0.5, 0.3406], ["H", 0.0, 0.8333, 0.3406], ["H", 0.0, 0.3333, 0.3406], ["Si", 0.9988, 0.4979, 0.9997], ["Si", 0.1654, 0.8294, 0.9976], ["Si", 0.9962, 0.9979, 0.0005], ["Si", 0.1614, 0.3277, 0.9999], ["Si", 0.3307, 0.6619, 0.9988], ["Si", 0.3312, 0.1645, 0.999], ["Si", 0.4962, 0.4966, 0.9989], ["Si", 0.6646, 0.8332, 0.9987], ["Si", 0.5001, 0.0009, 0.9983], ["Si", 0.6699, 0.3349, 0.0006], ["Si", 0.8351, 0.665, 0.9986], ["Si", 0.8315, 0.1663, 0.0043], ["C", 0.166, 0.6653, 0.013], ["C", 0.3315, 0.9973, 0.0124], ["C", 0.1647, 0.1634, 0.0137], ["C", 0.3302, 0.4962, 0.0134], ["C", 0.498, 0.8322, 0.0125], ["C", 0.4988, 0.3313, 0.0131], ["C", 0.6664, 0.6657, 0.0121], ["C", 0.8303, 0.9972, 0.0144], ["C", 0.6637, 0.1652, 0.0143], ["C", 0.8348, 0.5012, 0.0141], ["C", 0.0003, 0.832, 0.0128], ["C", 0.999, 0.3332, 0.0145], ["Si", 0.1668, 0.6669, 0.0543], ["Si", 0.3327, 0.9991, 0.054], ["Si", 0.1668, 0.1662, 0.0547], ["Si", 0.3329, 0.4995, 0.0544], ["Si", 0.4994, 0.833, 0.0541], ["Si", 0.4995, 0.333, 0.0544], ["Si", 0.6666, 0.6665, 0.054], ["Si", 0.8326, 0.9994, 0.0554], ["Si", 0.6659, 0.1662, 0.0553], ["Si", 0.8338, 0.5008, 0.0549], ["Si", 0.0004, 0.8329, 0.0543], ["Si", 1.0, 0.3337, 0.0554], ["C", 0.1667, 0.5, 0.0685], ["C", 0.3333, 0.8333, 0.0685], ["C", 0.1667, 1.0, 0.0685], ["C", 0.3333, 0.3333, 0.0685], ["C", 0.5, 0.6667, 0.0685], ["C", 0.5, 0.1667, 0.0685], ["C", 0.6667, 0.5, 0.0685], ["C", 0.8333, 0.8333, 0.0685], ["C", 0.6667, 1.0, 0.0685], ["C", 0.8333, 0.3333, 0.0685], ["C", 0.0, 0.6667, 0.0685], ["C", 0.0, 0.1667, 0.0685], ["Si", 0.1667, 0.5, 0.1097], ["Si", 0.3333, 0.8333, 0.1097], ["Si", 0.1667, 1.0, 0.1097], ["Si", 0.3333, 0.3333, 0.1097], ["Si", 0.5, 0.6667, 0.1097], ["Si", 0.5, 0.1667, 0.1097], ["Si", 0.6667, 0.5, 0.1097], ["Si", 0.8333, 0.8333, 0.1097], ["Si", 0.6667, 1.0, 0.1097], ["Si", 0.8333, 0.3333, 0.1097], ["Si", 0.0, 0.6667, 0.1097], ["Si", 0.0, 0.1667, 0.1097], ["C", 0.1667, 0.6667, 0.1235], ["C", 0.3333, 0.0, 0.1235], ["C", 0.1667, 0.1667, 0.1235], ["C", 0.3333, 0.5, 0.1235], ["C", 0.5, 0.8333, 0.1235], ["C", 0.5, 0.3333, 0.1235], ["C", 0.6667, 0.6667, 0.1235], ["C", 0.8333, 0.0, 0.1235], ["C", 0.6667, 0.1667, 0.1235], ["C", 0.8333, 0.5, 0.1235], ["C", 0.0, 0.8333, 0.1235], ["C", 0.0, 0.3333, 0.1235], ["Si", 0.1667, 0.6667, 0.1646], ["Si", 0.3333, 0.0, 0.1646], ["Si", 0.1667, 0.1667, 0.1646], ["Si", 0.3333, 0.5, 0.1646], ["Si", 0.5, 0.8333, 0.1646], ["Si", 0.5, 0.3333, 0.1646], ["Si", 0.6667, 0.6667, 0.1646], ["Si", 0.8333, 0.0, 0.1646], ["Si", 0.6667, 0.1667, 0.1646], ["Si", 0.8333, 0.5, 0.1646], ["Si", 0.0, 0.8333, 0.1646], ["Si", 0.0, 0.3333, 0.1646], ["C", 1.0, 0.5, 0.1782], ["C", 0.1667, 0.8333, 0.1782], ["C", 0.0, 0.0, 0.1782], ["C", 0.1667, 0.3333, 0.1782], ["C", 0.3333, 0.6667, 0.1782], ["C", 0.3333, 0.1667, 0.1782], ["C", 0.5, 0.5, 0.1782], ["C", 0.6667, 0.8333, 0.1782], ["C", 0.5, 1.0, 0.1782], ["C", 0.6667, 0.3333, 0.1782], ["C", 0.8333, 0.6667, 0.1782], ["C", 0.8333, 0.1667, 0.1782], ["Si", 1.0, 0.5, 0.2194], ["Si", 0.1667, 0.8333, 0.2194], ["Si", 0.0, 0.0, 0.2194], ["Si", 0.1667, 0.3333, 0.2194], ["Si", 0.3333, 0.6667, 0.2194], ["Si", 0.3333, 0.1667, 0.2194], ["Si", 0.5, 0.5, 0.2194], ["Si", 0.6667, 0.8333, 0.2194], ["Si", 0.5, 1.0, 0.2194], ["Si", 0.6667, 0.3333, 0.2194], ["Si", 0.8333, 0.6667, 0.2194], ["Si", 0.8333, 0.1667, 0.2194], ["C", 0.1667, 0.6667, 0.2332], ["C", 0.3333, 0.0, 0.2332], ["C", 0.1667, 0.1667, 0.2332], ["C", 0.3333, 0.5, 0.2332], ["C", 0.5, 0.8333, 0.2332], ["C", 0.5, 0.3333, 0.2332], ["C", 0.6667, 0.6667, 0.2332], ["C", 0.8333, 0.0, 0.2332], ["C", 0.6667, 0.1667, 0.2332], ["C", 0.8333, 0.5, 0.2332], ["C", 0.0, 0.8333, 0.2332], ["C", 0.0, 0.3333, 0.2332], ["H", 0.1667, 0.6667, 0.2565], ["H", 0.3333, 0.0, 0.2565], ["H", 0.1667, 0.1667, 0.2565], ["H", 0.3333, 0.5, 0.2565], ["H", 0.5, 0.8333, 0.2565], ["H", 0.5, 0.3333, 0.2565], ["H", 0.6667, 0.6667, 0.2565], ["H", 0.8333, 0.0, 0.2565], ["H", 0.6667, 0.1667, 0.2565], ["H", 0.8333, 0.5, 0.2565], ["H", 0.0, 0.8333, 0.2565], ["H", 0.0, 0.3333, 0.2565], ["O", 0.2219, 0.4329, 0.8684], ["O", 0.4897, 0.494, 0.9635], ["O", 0.0674, 0.1678, 0.7902], ["Pr", 0.7613, 0.9964, 0.6674], ["Zr", 0.3346, 0.0366, 0.7353], ["Zr", 0.3197, 0.9858, 0.859], ["O", 0.4551, 0.4034, 0.9077], ["O", 0.0234, 0.1812, 0.6845], ["O", 0.8584, 0.658, 0.8087], ["O", 0.2, 0.3593, 0.632], ["O", 0.0079, 0.4951, 0.6339], ["O", 0.6491, 0.1699, 0.6863], ["O", 0.4814, 0.7027, 0.9078], ["O", 0.3408, 0.1692, 0.6335], ["O", 0.3115, 0.331, 0.7383], ["O", 0.5892, 0.8673, 0.7938], ["Pr", 0.4525, 0.4274, 0.8589], ["O", 0.9965, 0.4938, 0.9644], ["Pr", 0.6241, 0.8782, 0.8709], ["O", 0.025, 0.786, 0.905], ["O", 0.5085, 0.0135, 0.9629], ["O", 0.6368, 0.6704, 0.8514], ["O", 0.8589, 0.8811, 0.7694], ["O", 0.2066, 0.5827, 0.8174], ["Pr", 0.8326, 0.0766, 0.937], ["O", 0.378, 0.8785, 0.7321], ["O", 0.6642, 0.3411, 0.633], ["O", 0.867, 0.8845, 0.6987], ["O", 0.3449, 0.0341, 0.9028], ["O", 0.1282, 0.9885, 0.733], ["O", 0.0587, 0.1752, 0.9092], ["O", 0.3494, 0.6421, 0.7599], ["Pr", 0.1536, 0.5956, 0.7272], ["O", 0.8489, 0.1676, 0.8448], ["O", 0.0666, 0.7324, 0.6932], ["Zr", 0.0618, 0.3626, 0.6633], ["O", 0.2733, 0.1462, 0.846], ["Pr", 0.8888, 0.7145, 0.861], ["O", 0.9544, 0.411, 0.6942], ["O", 0.5211, 0.2376, 0.7432], ["O", 0.7508, 0.28, 0.7872], ["Zr", 0.1819, 0.598, 0.8634], ["Pr", 0.3419, 0.8129, 0.7942], ["Zr", 0.5224, 0.4168, 0.7264], ["Pr", 0.8982, 0.7428, 0.7336], ["O", 0.5276, 0.7902, 0.6866], ["Zr", 0.5093, 0.1989, 0.6628], ["O", 0.1362, 0.5901, 0.9088], ["O", 0.1403, 0.3124, 0.9651], ["O", 0.321, 0.0226, 0.7804], ["Pr", 0.0266, 0.1376, 0.7345], ["O", 0.7759, 0.0688, 0.7408], ["O", 0.3273, 0.1606, 0.9632], ["O", 0.6527, 0.8155, 0.6322], ["Pr", 0.7704, 0.3018, 0.8718], ["O", 0.864, 0.1924, 0.6337], ["O", 0.7951, 0.4914, 0.9079], ["O", 0.1697, 0.8422, 0.6337], ["O", 0.0823, 0.7046, 0.7661], ["Pr", 0.6636, 0.6851, 0.7989], ["O", 0.6833, 0.3363, 0.9658], ["Pr", 0.8529, 0.5336, 0.6683], ["O", 0.921, 0.9303, 0.8373], ["Zr", 0.972, 0.6101, 0.9322], ["Pr", 0.0684, 0.9376, 0.7981], ["O", 0.9702, 0.5249, 0.8532], ["O", 0.0318, 0.3914, 0.7562], ["Pr", 0.0919, 0.9676, 0.6705], ["Pr", 0.8104, 0.0876, 0.7961], ["O", 0.4991, 0.0137, 0.635], ["Pr", 0.3202, 0.814, 0.6689], ["O", 0.3277, 0.655, 0.9634], ["Pr", 0.0537, 0.1603, 0.8597], ["Pr", 0.5224, 0.2378, 0.8022], ["Pr", 0.9603, 0.5149, 0.7996], ["Pr", 0.1319, 0.0079, 0.9296], ["O", 0.8457, 0.6625, 0.9627], ["O", 0.1494, 0.8306, 0.8367], ["O", 0.6129, 0.6177, 0.7436], ["Pr", 0.2555, 0.4168, 0.7829], ["O", 0.794, 0.8894, 0.903], ["O", 0.6186, 0.3514, 0.8481], ["O", 0.3424, 0.6766, 0.6313], ["O", 0.4851, 0.0379, 0.8326], ["O", 0.9794, 0.996, 0.9653], ["Pr", 0.7705, 0.2809, 0.7312], ["Pr", 0.6576, 0.6624, 0.93], ["O", 0.3388, 0.0485, 0.6883], ["O", 0.469, 0.4368, 0.8033], ["Pr", 0.373, 0.8316, 0.928], ["O", 0.7574, 0.4943, 0.7196], ["O", 0.6691, 0.09, 0.9025], ["Pr", 0.4605, 0.5774, 0.6584], ["O", 0.1602, 0.8207, 0.9614], ["O", 0.673, 0.8458, 0.9631], ["O", 0.9813, 0.0009, 0.6325], ["Pr", 0.5792, 0.8222, 0.7365], ["O", 0.8289, 0.6698, 0.6331], ["Pr", 0.5275, 0.2498, 0.9306], ["O", 0.3517, 0.8026, 0.8698], ["O", 0.5152, 0.3888, 0.6826], ["O", 0.2436, 0.5295, 0.6827], ["Pr", 0.2663, 0.4504, 0.9274]]}, "structure_after_r2scan": {"lattice_angstrom": [[9.228, 5.328, 0.0], [-9.228, 5.328, 0.0], [0.0, 0.0, 45.9]], "sites_fractional": [["Si", 0.0032, 0.5006, 0.5986], ["Si", 0.1666, 0.8363, 0.5985], ["Si", 0.9943, 0.9997, 0.5982], ["Si", 0.1726, 0.3362, 0.5975], ["Si", 0.3352, 0.6738, 0.5962], ["Si", 0.3299, 0.1643, 0.5982], ["Si", 0.5027, 0.5009, 0.5874], ["Si", 0.6636, 0.8327, 0.5972], ["Si", 0.5002, 0.0039, 0.599], ["Si", 0.6704, 0.3369, 0.5977], ["Si", 0.8362, 0.6687, 0.5989], ["Si", 0.8402, 0.1732, 0.5988], ["C", 0.1662, 0.6687, 0.584], ["C", 0.334, 0.0014, 0.5839], ["C", 0.1657, 0.1668, 0.5843], ["C", 0.3362, 0.5044, 0.5827], ["C", 0.5011, 0.8385, 0.5834], ["C", 0.4998, 0.3318, 0.5835], ["C", 0.6699, 0.6687, 0.583], ["C", 0.8303, 0.0013, 0.5839], ["C", 0.6693, 0.1695, 0.5849], ["C", 0.8362, 0.5021, 0.5844], ["C", 0.9999, 0.8353, 0.5842], ["C", 0.0056, 0.3368, 0.5838], ["Si", 0.1661, 0.6674, 0.5427], ["Si", 0.3329, 0.9996, 0.5429], ["Si", 0.1655, 0.1655, 0.5429], ["Si", 0.3329, 0.5007, 0.541], ["Si", 0.5003, 0.8357, 0.5425], ["Si", 0.4998, 0.3318, 0.5414], ["Si", 0.6683, 0.6678, 0.5413], ["Si", 0.8324, 0.0007, 0.5428], ["Si", 0.6675, 0.1667, 0.5432], ["Si", 0.8348, 0.5004, 0.5429], ["Si", 0.0003, 0.8335, 0.543], ["Si", 0.0005, 0.3334, 0.5427], ["C", 0.1667, 0.5, 0.5286], ["C", 0.3333, 0.8333, 0.5286], ["C", 0.1667, 1.0, 0.5286], ["C", 0.3333, 0.3333, 0.5286], ["C", 0.5, 0.6667, 0.5286], ["C", 0.5, 0.1667, 0.5286], ["C", 0.6667, 0.5, 0.5286], ["C", 0.8333, 0.8333, 0.5286], ["C", 0.6667, 1.0, 0.5286], ["C", 0.8333, 0.3333, 0.5286], ["C", 0.0, 0.6667, 0.5286], ["C", 0.0, 0.1667, 0.5286], ["Si", 0.1667, 0.5, 0.4873], ["Si", 0.3333, 0.8333, 0.4873], ["Si", 0.1667, 1.0, 0.4873], ["Si", 0.3333, 0.3333, 0.4873], ["Si", 0.5, 0.6667, 0.4873], ["Si", 0.5, 0.1667, 0.4873], ["Si", 0.6667, 0.5, 0.4873], ["Si", 0.8333, 0.8333, 0.4873], ["Si", 0.6667, 1.0, 0.4873], ["Si", 0.8333, 0.3333, 0.4873], ["Si", 0.0, 0.6667, 0.4873], ["Si", 0.0, 0.1667, 0.4873], ["C", 0.1667, 0.6667, 0.4736], ["C", 0.3333, 0.0, 0.4736], ["C", 0.1667, 0.1667, 0.4736], ["C", 0.3333, 0.5, 0.4736], ["C", 0.5, 0.8333, 0.4736], ["C", 0.5, 0.3333, 0.4736], ["C", 0.6667, 0.6667, 0.4736], ["C", 0.8333, 0.0, 0.4736], ["C", 0.6667, 0.1667, 0.4736], ["C", 0.8333, 0.5, 0.4736], ["C", 0.0, 0.8333, 0.4736], ["C", 0.0, 0.3333, 0.4736], ["Si", 0.1667, 0.6667, 0.4325], ["Si", 0.3333, 0.0, 0.4325], ["Si", 0.1667, 0.1667, 0.4325], ["Si", 0.3333, 0.5, 0.4325], ["Si", 0.5, 0.8333, 0.4325], ["Si", 0.5, 0.3333, 0.4325], ["Si", 0.6667, 0.6667, 0.4325], ["Si", 0.8333, 0.0, 0.4325], ["Si", 0.6667, 0.1667, 0.4325], ["Si", 0.8333, 0.5, 0.4325], ["Si", 0.0, 0.8333, 0.4325], ["Si", 0.0, 0.3333, 0.4325], ["C", 1.0, 0.5, 0.4189], ["C", 0.1667, 0.8333, 0.4189], ["C", 0.0, 0.0, 0.4189], ["C", 0.1667, 0.3333, 0.4189], ["C", 0.3333, 0.6667, 0.4189], ["C", 0.3333, 0.1667, 0.4189], ["C", 0.5, 0.5, 0.4189], ["C", 0.6667, 0.8333, 0.4189], ["C", 0.5, 1.0, 0.4189], ["C", 0.6667, 0.3333, 0.4189], ["C", 0.8333, 0.6667, 0.4189], ["C", 0.8333, 0.1667, 0.4189], ["Si", 1.0, 0.5, 0.3776], ["Si", 0.1667, 0.8333, 0.3776], ["Si", 0.0, 0.0, 0.3776], ["Si", 0.1667, 0.3333, 0.3776], ["Si", 0.3333, 0.6667, 0.3776], ["Si", 0.3333, 0.1667, 0.3776], ["Si", 0.5, 0.5, 0.3776], ["Si", 0.6667, 0.8333, 0.3776], ["Si", 0.5, 1.0, 0.3776], ["Si", 0.6667, 0.3333, 0.3776], ["Si", 0.8333, 0.6667, 0.3776], ["Si", 0.8333, 0.1667, 0.3776], ["C", 0.1667, 0.6667, 0.3639], ["C", 0.3333, 0.0, 0.3639], ["C", 0.1667, 0.1667, 0.3639], ["C", 0.3333, 0.5, 0.3639], ["C", 0.5, 0.8333, 0.3639], ["C", 0.5, 0.3333, 0.3639], ["C", 0.6667, 0.6667, 0.3639], ["C", 0.8333, 0.0, 0.3639], ["C", 0.6667, 0.1667, 0.3639], ["C", 0.8333, 0.5, 0.3639], ["C", 0.0, 0.8333, 0.3639], ["C", 0.0, 0.3333, 0.3639], ["H", 0.1667, 0.6667, 0.3406], ["H", 0.3333, 0.0, 0.3406], ["H", 0.1667, 0.1667, 0.3406], ["H", 0.3333, 0.5, 0.3406], ["H", 0.5, 0.8333, 0.3406], ["H", 0.5, 0.3333, 0.3406], ["H", 0.6667, 0.6667, 0.3406], ["H", 0.8333, 0.0, 0.3406], ["H", 0.6667, 0.1667, 0.3406], ["H", 0.8333, 0.5, 0.3406], ["H", 0.0, 0.8333, 0.3406], ["H", 0.0, 0.3333, 0.3406], ["Si", 0.9975, 0.4978, 0.9997], ["Si", 0.1653, 0.8275, 0.9977], ["Si", 0.9988, 0.9971, 0.0001], ["Si", 0.1617, 0.3261, 0.9998], ["Si", 0.3287, 0.6587, 0.9989], ["Si", 0.3331, 0.1639, 0.9984], ["Si", 0.4952, 0.4969, 0.9986], ["Si", 0.6624, 0.829, 0.9979], ["Si", 0.4979, 0.9966, 0.9983], ["Si", 0.6692, 0.336, 0.0005], ["Si", 0.8347, 0.6639, 0.9982], ["Si", 0.8313, 0.166, 0.0091], ["C", 0.1652, 0.6635, 0.0131], ["C", 0.3317, 0.9963, 0.0123], ["C", 0.166, 0.1627, 0.0135], ["C", 0.3291, 0.4945, 0.0135], ["C", 0.4974, 0.8296, 0.0123], ["C", 0.4986, 0.3315, 0.0129], ["C", 0.6665, 0.6648, 0.0119], ["C", 0.8301, 0.9967, 0.0134], ["C", 0.663, 0.164, 0.0139], ["C", 0.8341, 0.5004, 0.0141], ["C", 0.9998, 0.8306, 0.0127], ["C", 0.9987, 0.3325, 0.0145], ["Si", 0.1664, 0.6668, 0.0542], ["Si", 0.3323, 0.9985, 0.0538], ["Si", 0.1677, 0.166, 0.0544], ["Si", 0.3329, 0.4989, 0.0544], ["Si", 0.4988, 0.8319, 0.0539], ["Si", 0.4994, 0.3334, 0.0542], ["Si", 0.6663, 0.6659, 0.0538], ["Si", 0.8325, 0.9986, 0.0556], ["Si", 0.665, 0.166, 0.0557], ["Si", 0.8336, 0.5012, 0.0547], ["Si", 0.0007, 0.8326, 0.0541], ["Si", 0.0007, 0.3344, 0.0559], ["C", 0.1667, 0.5, 0.0685], ["C", 0.3333, 0.8333, 0.0685], ["C", 0.1667, 1.0, 0.0685], ["C", 0.3333, 0.3333, 0.0685], ["C", 0.5, 0.6667, 0.0685], ["C", 0.5, 0.1667, 0.0685], ["C", 0.6667, 0.5, 0.0685], ["C", 0.8333, 0.8333, 0.0685], ["C", 0.6667, 1.0, 0.0685], ["C", 0.8333, 0.3333, 0.0685], ["C", 0.0, 0.6667, 0.0685], ["C", 0.0, 0.1667, 0.0685], ["Si", 0.1667, 0.5, 0.1097], ["Si", 0.3333, 0.8333, 0.1097], ["Si", 0.1667, 1.0, 0.1097], ["Si", 0.3333, 0.3333, 0.1097], ["Si", 0.5, 0.6667, 0.1097], ["Si", 0.5, 0.1667, 0.1097], ["Si", 0.6667, 0.5, 0.1097], ["Si", 0.8333, 0.8333, 0.1097], ["Si", 0.6667, 1.0, 0.1097], ["Si", 0.8333, 0.3333, 0.1097], ["Si", 0.0, 0.6667, 0.1097], ["Si", 0.0, 0.1667, 0.1097], ["C", 0.1667, 0.6667, 0.1235], ["C", 0.3333, 0.0, 0.1235], ["C", 0.1667, 0.1667, 0.1235], ["C", 0.3333, 0.5, 0.1235], ["C", 0.5, 0.8333, 0.1235], ["C", 0.5, 0.3333, 0.1235], ["C", 0.6667, 0.6667, 0.1235], ["C", 0.8333, 0.0, 0.1235], ["C", 0.6667, 0.1667, 0.1235], ["C", 0.8333, 0.5, 0.1235], ["C", 0.0, 0.8333, 0.1235], ["C", 0.0, 0.3333, 0.1235], ["Si", 0.1667, 0.6667, 0.1646], ["Si", 0.3333, 0.0, 0.1646], ["Si", 0.1667, 0.1667, 0.1646], ["Si", 0.3333, 0.5, 0.1646], ["Si", 0.5, 0.8333, 0.1646], ["Si", 0.5, 0.3333, 0.1646], ["Si", 0.6667, 0.6667, 0.1646], ["Si", 0.8333, 0.0, 0.1646], ["Si", 0.6667, 0.1667, 0.1646], ["Si", 0.8333, 0.5, 0.1646], ["Si", 0.0, 0.8333, 0.1646], ["Si", 0.0, 0.3333, 0.1646], ["C", 1.0, 0.5, 0.1782], ["C", 0.1667, 0.8333, 0.1782], ["C", 0.0, 0.0, 0.1782], ["C", 0.1667, 0.3333, 0.1782], ["C", 0.3333, 0.6667, 0.1782], ["C", 0.3333, 0.1667, 0.1782], ["C", 0.5, 0.5, 0.1782], ["C", 0.6667, 0.8333, 0.1782], ["C", 0.5, 1.0, 0.1782], ["C", 0.6667, 0.3333, 0.1782], ["C", 0.8333, 0.6667, 0.1782], ["C", 0.8333, 0.1667, 0.1782], ["Si", 1.0, 0.5, 0.2194], ["Si", 0.1667, 0.8333, 0.2194], ["Si", 0.0, 0.0, 0.2194], ["Si", 0.1667, 0.3333, 0.2194], ["Si", 0.3333, 0.6667, 0.2194], ["Si", 0.3333, 0.1667, 0.2194], ["Si", 0.5, 0.5, 0.2194], ["Si", 0.6667, 0.8333, 0.2194], ["Si", 0.5, 1.0, 0.2194], ["Si", 0.6667, 0.3333, 0.2194], ["Si", 0.8333, 0.6667, 0.2194], ["Si", 0.8333, 0.1667, 0.2194], ["C", 0.1667, 0.6667, 0.2332], ["C", 0.3333, 0.0, 0.2332], ["C", 0.1667, 0.1667, 0.2332], ["C", 0.3333, 0.5, 0.2332], ["C", 0.5, 0.8333, 0.2332], ["C", 0.5, 0.3333, 0.2332], ["C", 0.6667, 0.6667, 0.2332], ["C", 0.8333, 0.0, 0.2332], ["C", 0.6667, 0.1667, 0.2332], ["C", 0.8333, 0.5, 0.2332], ["C", 0.0, 0.8333, 0.2332], ["C", 0.0, 0.3333, 0.2332], ["H", 0.1667, 0.6667, 0.2565], ["H", 0.3333, 0.0, 0.2565], ["H", 0.1667, 0.1667, 0.2565], ["H", 0.3333, 0.5, 0.2565], ["H", 0.5, 0.8333, 0.2565], ["H", 0.5, 0.3333, 0.2565], ["H", 0.6667, 0.6667, 0.2565], ["H", 0.8333, 0.0, 0.2565], ["H", 0.6667, 0.1667, 0.2565], ["H", 0.8333, 0.5, 0.2565], ["H", 0.0, 0.8333, 0.2565], ["H", 0.0, 0.3333, 0.2565], ["O", 0.2203, 0.4109, 0.8691], ["O", 0.4867, 0.4997, 0.9633], ["O", 0.0648, 0.1542, 0.7898], ["Pr", 0.7667, 0.9907, 0.6669], ["Zr", 0.3294, 0.0155, 0.7354], ["Zr", 0.3157, 0.9745, 0.8592], ["O", 0.4662, 0.3927, 0.9084], ["O", 0.022, 0.1801, 0.685], ["O", 0.8571, 0.6435, 0.8087], ["O", 0.203, 0.3618, 0.6325], ["O", 0.0037, 0.4912, 0.6345], ["O", 0.6479, 0.1699, 0.6864], ["O", 0.4785, 0.6886, 0.9068], ["O", 0.3383, 0.1673, 0.6334], ["O", 0.305, 0.3234, 0.7373], ["O", 0.5974, 0.8482, 0.8085], ["Pr", 0.4501, 0.4104, 0.8592], ["O", 0.9938, 0.4916, 0.9645], ["Pr", 0.6242, 0.8579, 0.8659], ["O", 0.0243, 0.7811, 0.9045], ["O", 0.5078, 0.0073, 0.9628], ["O", 0.6394, 0.6506, 0.8526], ["O", 0.8469, 0.8663, 0.7699], ["O", 0.1968, 0.5542, 0.8171], ["Pr", 0.834, 0.0561, 0.9343], ["O", 0.3613, 0.8534, 0.7242], ["O", 0.6607, 0.3389, 0.6333], ["O", 0.8724, 0.8898, 0.6994], ["O", 0.3438, 0.0083, 0.9031], ["O", 0.1259, 0.9757, 0.7361], ["O", 0.0672, 0.1591, 0.9096], ["O", 0.3548, 0.65, 0.7628], ["Pr", 0.1479, 0.5925, 0.7282], ["O", 0.8371, 0.1356, 0.8463], ["O", 0.0536, 0.7242, 0.6926], ["Zr", 0.0604, 0.3607, 0.664], ["O", 0.2738, 0.1349, 0.8475], ["Pr", 0.8878, 0.6931, 0.8604], ["O", 0.9536, 0.4058, 0.6953], ["O", 0.5125, 0.2221, 0.7433], ["O", 0.7496, 0.2676, 0.788], ["Zr", 0.1808, 0.5743, 0.8638], ["Pr", 0.3537, 0.7988, 0.8034], ["Zr", 0.5155, 0.404, 0.7258], ["Pr", 0.8875, 0.7294, 0.7331], ["O", 0.5349, 0.7841, 0.6862], ["Zr", 0.5042, 0.1913, 0.6625], ["O", 0.1453, 0.5889, 0.9087], ["O", 0.1354, 0.3103, 0.9653], ["O", 0.3276, 0.9915, 0.7801], ["Pr", 0.0167, 0.1183, 0.7344], ["O", 0.7602, 0.0519, 0.7425], ["O", 0.3333, 0.1594, 0.9626], ["O", 0.6487, 0.8081, 0.6322], ["Pr", 0.7664, 0.2861, 0.8695], ["O", 0.8628, 0.1898, 0.6342], ["O", 0.799, 0.4886, 0.9067], ["O", 0.1681, 0.8398, 0.634], ["O", 0.0536, 0.6873, 0.7634], ["Pr", 0.6595, 0.6647, 0.7994], ["O", 0.6825, 0.3362, 0.9659], ["Pr", 0.8434, 0.518, 0.6687], ["O", 0.9275, 0.9129, 0.8374], ["Zr", 0.9742, 0.6068, 0.9318], ["Pr", 0.064, 0.9141, 0.7967], ["O", 0.9705, 0.5067, 0.853], ["O", 0.027, 0.381, 0.7566], ["Pr", 0.0879, 0.954, 0.6702], ["Pr", 0.8109, 0.069, 0.7966], ["O", 0.4962, 0.0103, 0.6353], ["Pr", 0.3188, 0.8102, 0.6692], ["O", 0.3237, 0.6477, 0.9636], ["Pr", 0.0498, 0.1381, 0.8603], ["Pr", 0.5176, 0.2226, 0.8016], ["Pr", 0.9592, 0.5004, 0.7989], ["Pr", 0.1399, 0.9995, 0.9307], ["O", 0.8445, 0.6597, 0.9621], ["O", 0.1529, 0.8181, 0.8352], ["O", 0.6045, 0.6058, 0.7434], ["Pr", 0.2515, 0.4055, 0.7817], ["O", 0.7914, 0.8821, 0.9015], ["O", 0.6153, 0.3394, 0.8468], ["O", 0.3406, 0.6742, 0.6313], ["O", 0.4865, 0.0349, 0.8343], ["O", 0.9821, 0.9932, 0.9651], ["Pr", 0.769, 0.2725, 0.732], ["Pr", 0.6577, 0.6471, 0.9285], ["O", 0.3323, 0.0441, 0.6881], ["O", 0.4603, 0.4185, 0.8028], ["Pr", 0.3797, 0.8195, 0.9284], ["O", 0.7489, 0.4818, 0.7193], ["O", 0.6735, 0.11, 0.9063], ["Pr", 0.4557, 0.5772, 0.6586], ["O", 0.1608, 0.8166, 0.9614], ["O", 0.6728, 0.8393, 0.9623], ["O", 0.9756, 0.9967, 0.6331], ["Pr", 0.5671, 0.8074, 0.7353], ["O", 0.8265, 0.6652, 0.634], ["Pr", 0.5369, 0.2274, 0.9298], ["O", 0.3572, 0.7791, 0.8623], ["O", 0.5122, 0.389, 0.6815], ["O", 0.2437, 0.5359, 0.683], ["Pr", 0.2761, 0.4408, 0.928]]}, "definitions": "The barrier for holes is the channel's valence edge less the insulator's, and that for electrons is the insulator's conduction edge less the channel's. By our own rule, the glass's valence edge passes over one filled level for every 20 anions, which in oxides usually puts it 0.2 to 0.7 eV under the highest, and with nitrogen can put it further. Its conduction edge passes over up to as many empty levels that are spread over fewer than ten atoms.", "notes_on_the_results": {"caveats": ["Half or more of this design's stacks partly crystallised, so its mean barriers aren't those of a wholly amorphous insulator."]}, "run_times": ["r²SCAN and HSE06 on the channel's crystal in our DFT code (8 atoms): 8 s on 16 vCPUs (Intel Xeon).", "melt, quench and vibrations of the glass with PET-MAD, 6 runs (91 atoms): 1,418 to 2,698 s each on 4 vCPUs (AMD EPYC).", "r²SCAN relaxation of the glass in our DFT code, 6 runs (91 atoms): 192 to 502 s each on 16 vCPUs (AMD EPYC, Intel Xeon).", "levels of the glass in our DFT code, once with HSE06 and twice with dielectric-dependent PBE0, 6 runs (91 atoms): 203 to 387 s each on 16 vCPUs (AMD EPYC, Intel Xeon).", "melt and quench of the insulator on the channel with PET-MAD, 10 runs (271 atoms): 1,052 to 3,157 s each on 16 vCPUs (AMD EPYC).", "r²SCAN relaxation of the stack in our DFT code, 10 runs (367 atoms): 281 to 550 s each on 16 vCPUs (AMD EPYC, Intel Xeon)."]}